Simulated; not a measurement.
{"formula": "Re2O3(PO4)2", "space_group": "Pnma", "property": "Bader charges", "method": {"name": "r²SCAN, with Bader's analysis of the density", "program": "our DFT code", "known_error": "In our tests on over 100 crystals, our DFT code's and VASP's mean charges of an element differed by 0.01 e in the median, and by about 0.3 e at most, in perchlorates, where our DFT code's match a calculation with all the electrons."}, "notes": ["Sites are numbered by element in the order of the structure's list, and are given only where an element's atoms differ by 0.05 e or more.", "A Bader charge is not an oxidation state: in a salt it's usually smaller, and in an alloy it also counts how the atoms share the space.", "Our own script averages the atoms' charges, and gives any maximum of the density on a bond between two like atoms of a non-metal or metalloid to those atoms.", "The values leave out spin–orbit coupling.", "The remaining notes are on the crystal's structure and ground state.", "r²SCAN can choose the wrong magnetic order, or give one to a crystal that really has none."], "caution": "The crystal's structure or ground state is in some doubt; see the notes after the results.", "values": {"mean_charges_e": {"Re": 2.94, "P": 3.92, "O": -1.25}, "charges_of_unlike_sites_e": {"O1": -0.94, "O2": -1.45, "O3": -0.69, "O4": -1.45, "O5": -1.43, "O6": -0.69, "O7": -1.43, "O8": -1.41, "O9": -1.4}, "mean_basin_volumes_Å3": {"Re": 9.6, "P": 2.7, "O": 15.2}}, "structure": {"cell": {"a": 15.472, "b": 6.327, "c": 7.891}, "sites": [["Re", "4c", 0.0317, 0.25, 0.2428], ["Re", "4c", 0.2142, 0.25, 0.9529], ["P", "4c", 0.2389, 0.25, 0.3796], ["P", "4c", 0.4325, 0.25, 0.8626], ["O", "4c", 0.1117, 0.25, 0.0703], ["O", "4c", 0.1401, 0.25, 0.3926], ["O", "4c", 0.1683, 0.25, 0.7612], ["O", "4c", 0.2677, 0.25, 0.1946], ["O", "4c", 0.334, 0.25, 0.871], ["O", "4c", 0.4452, 0.25, 0.384], ["O", "4c", 0.468, 0.25, 0.0423], ["O", "8d", 0.0359, 0.5597, 0.2618], ["O", "8d", 0.2233, 0.5588, 0.9746]], "relaxed_in": "r²SCAN", "starting_structure": "a calculated one from the Materials Project"}, "ground_state": {"method": "r²SCAN", "program": "our DFT code", "energy_above_hull_meV_per_atom": 0, "magnetic_order": "ferrimagnetic", "kind_of_order_is_decided_in_this_method": false}, "notes_on_the_results": {"notes": ["The remaining notes are on the crystal's structure and ground state.", "The magnetic order is undecided, since the lowest states are too close to rank with confidence.", "Where a spin is spread over several atoms, as here, the gap in r²SCAN was typically about half of HSE06's in our tests."]}, "run_times": {"this_property": ["Our DFT code, r²SCAN single point with Bader charges (60 atoms, 48 k-points, spin-polarised): 3.3 min on 16 vCPUs (AMD EPYC)."]}}